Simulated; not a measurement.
{"material": "amorphous Zr₃₁Cu₂₇Mo₂₆N₁₆", "nominal_atomic_percent": {"Cu": 27.0, "Mo": 26.0, "N": 16.0, "Zr": 31.0}, "how_its_cells_were_made": "The learned potential PET-MAD-S 1.6 cooled 6 melts of about 100 atoms (starting temperature 3200 to 3800 K) at 70 to 83 K/ps, with its pressure corrected to DFT's, to 45% of their starting temperature, and then to 300 K in a few ps. VASP, in r²SCAN at one k-point, without spin, then relaxed each glass's atoms and volume at 0 K. Springs keep nitrogen atoms from pairing while a cell is hot, so a real melt might lose that nitrogen as gas. So fast a quench leaves more disorder than a real glass has, and the composition may really crystallise or unmix.", "cell": "Number 2 of 6. One cell's values scatter about the glass's.", "atoms_in_the_cell": {"Cu": 28, "Mo": 27, "N": 16, "Zr": 32}, "structure": {"method": "A learned potential's quench, relaxed in r²SCAN by VASP.", "cubic_cell_side_angstrom": 11.656, "positions_angstrom": {"Cu": [[8.97, 5.84, 2.7], [9.6, 7.39, 6.96], [2.83, 7.06, 4.67], [10.12, 7.12, 4.63], [11.28, 7.83, 8.79], [4.7, 8.52, 4.07], [5.34, 9.96, 5.83], [5.24, 6.31, 5.07], [6.81, 7.12, 3.32], [5.96, 0.16, 4.59], [3.6, 10.93, 4.39], [4.73, 5.19, 8.68], [10.13, 6.86, 0.69], [11.48, 2.68, 7.77], [0.93, 2.48, 10.01], [0.58, 8.55, 4.67], [5.99, 9.29, 7.93], [6.67, 9.79, 3.59], [4.68, 10.86, 2.32], [11.22, 2.42, 0.7], [11.19, 4.78, 2.02], [3.91, 9.52, 9.07], [10.52, 10.14, 9.63], [4.66, 7.4, 7.19], [10.38, 0.73, 8.75], [11.5, 7.23, 2.56], [4.94, 0.79, 0.29], [0.22, 4.97, 11.36]], "Mo": [[2.82, 3.0, 8.27], [7.1, 6.13, 7.58], [8.79, 8.52, 2.81], [3.03, 0.85, 10.07], [9.29, 4.35, 0.21], [10.28, 3.29, 9.87], [1.2, 3.85, 6.05], [1.39, 9.68, 9.22], [0.82, 6.89, 6.71], [0.68, 5.66, 4.36], [0.65, 4.96, 8.72], [8.04, 5.44, 5.41], [6.93, 3.08, 0.61], [9.1, 2.89, 2.26], [2.56, 5.02, 10.17], [10.49, 5.1, 6.9], [0.87, 11.31, 4.93], [7.2, 4.47, 9.83], [1.96, 5.96, 1.5], [3.29, 7.22, 11.48], [10.09, 4.29, 4.52], [10.71, 1.33, 5.79], [4.44, 6.56, 2.35], [10.34, 0.59, 2.97], [2.36, 7.34, 8.78], [2.95, 5.45, 6.73], [9.28, 10.36, 4.48]], "N": [[7.84, 11.38, 11.63], [2.7, 2.32, 2.81], [7.55, 6.54, 9.66], [8.91, 9.53, 6.65], [10.14, 2.31, 4.09], [4.94, 3.22, 4.38], [7.15, 8.74, 11.01], [3.59, 3.02, 10.5], [8.73, 1.37, 6.48], [5.24, 6.76, 0.37], [4.52, 2.22, 7.21], [2.68, 11.5, 6.15], [6.73, 0.68, 8.93], [7.11, 2.38, 2.57], [1.37, 10.14, 1.08], [9.34, 10.57, 2.27]], "Zr": [[1.34, 0.49, 7.77], [2.53, 8.74, 2.53], [0.46, 0.0, 11.24], [7.99, 11.38, 7.43], [9.64, 5.94, 9.63], [1.97, 0.27, 2.36], [6.47, 4.47, 3.19], [4.91, 1.87, 2.71], [2.67, 9.29, 6.41], [7.48, 6.6, 0.35], [7.54, 0.19, 1.99], [0.62, 2.76, 3.44], [3.23, 10.21, 11.55], [7.39, 8.33, 5.75], [11.36, 9.79, 2.39], [5.76, 8.76, 1.22], [4.5, 0.15, 7.63], [6.31, 10.71, 10.29], [2.3, 2.93, 0.65], [3.26, 4.43, 3.66], [7.98, 1.98, 4.61], [4.84, 4.61, 0.05], [0.59, 8.32, 11.44], [8.27, 1.45, 10.52], [8.95, 9.67, 0.2], [8.32, 8.51, 8.99], [5.41, 2.41, 9.41], [3.24, 1.86, 5.35], [11.02, 9.82, 6.85], [5.56, 7.46, 9.87], [5.49, 3.88, 6.32], [8.51, 3.15, 7.63]]}}, "density": {"method": "The volume that VASP's r²SCAN gave after the learned potential's quench.", "known_error": "Against 31 measured amorphous metals it was 3% high on average, and its root-mean-square error in a change was 9%.", "g_per_cm3": 7.88}, "resistivity": {"method": "Calculated by the Kubo–Greenwood formula, in r²SCAN without spin, by our plane-wave PAW DFT code, at 500 eV on a shifted 3×3×3 mesh. The formula's delta function is broadened to a half-width of 0.1 eV at 1/e of its height. The conductivity is averaged over the axes. The structure is VASP's relaxed one, with no thermal motion, so the temperature enters only by the Fermi function. Spin–orbit coupling, localisation beyond the cell, and a real sample's impurities, voids and surfaces are left out.", "known_error": "It narrowly missed our bar on 93 measured amorphous metals with under 40% of Mn, Fe and Co. It was about 10% low on average, and the root-mean-square error of the logarithm was 26% (32% among films), against 53% for one constant. By a split made afterwards, the 71 that are based on transition metals give 21% against 28%, with 83% of clearly different pairs in the right order, where our bar is 85%. All ten that measure over 300 µΩ cm came out at 0.4 to 0.7 of that. Only one of the 93 held nitrogen, and none was a boride or phosphide of an early transition metal.", "cautions": ["Some of these results are doubtful; see the notes after them."], "at_300_k_microohm_cm": 174.0, "at_other_broadenings_microohm_cm": {"0.05 eV": 166.0, "0.2 eV": 185.0, "0.4 eV": 178.0}, "notes_on_the_results": {"cautions": ["In this cell, the program found no broadening at which the conductivity is level at 300 K.", "Among the checked alloys that were calculated at 100 to 200 µΩ cm, one constant did as well as this method (22%), so a small difference from another such alloy may not be real."]}}, "density_of_states": {"method": "Our sums over the same levels, in r²SCAN without spin, by our plane-wave PAW DFT code, each broadened by exp(−x²/s²) with s = 0.15 eV, and counting both spins.", "known_error": "It wasn't checked against measurements. A measured Sommerfeld coefficient is larger than the bare one, by the electrons' coupling to vibrations and spins.", "at_the_fermi_level_per_ev_and_atom": 0.6}, "run_times": ["r²SCAN ground state and Kubo–Greenwood sums in our DFT code (103 atoms): 304 s on 16 vCPUs (AMD EPYC)."]}